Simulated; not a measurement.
{"formula": "Li3Ag(NO3)4", "space_group": "R32", "property": "Bader charges", "method": {"name": "r²SCAN, with Bader's analysis of the density", "program": "our DFT code", "known_error": "In our tests on over 100 crystals, our DFT code's and VASP's mean charges of an element differed by 0.01 e in the median, and by about 0.3 e at most, in perchlorates, where our DFT code's match a calculation with all the electrons."}, "notes": ["A Bader charge is not an oxidation state: in a salt it's usually smaller, and in an alloy it also counts how the atoms share the space.", "Our own script averages the atoms' charges, and gives any maximum of the density on a bond between two like atoms of a non-metal or metalloid to those atoms.", "The remaining notes are on the crystal's structure and ground state.", "r²SCAN puts Cu's and Ag's filled d levels too high, so such a compound's gap is typically 0.8 to 1.5 eV too narrow, and can close."], "structure": {"cell": {"a": 9.645, "c": 7.784}, "sites": [["Li", "9d", 0.5349, 0, 0], ["Ag", "3a", 0, 0, 0], ["N", "3b", 0, 0, 0.5], ["N", "9e", 0.4622, 0, 0.5], ["O", "9e", 0.5917, 0, 0.5], ["O", "9e", 0.8703, 0, 0.5], ["O", "18f", -0.0003, 0.2046, 0.8146]], "relaxed_in": "r²SCAN", "starting_structure": "a calculated one from the Alexandria database"}, "values": {"mean_charges_e": {"Li": 0.92, "Ag": 0.8, "N": 0.91, "O": -0.6}, "mean_basin_volumes_Å3": {"Li": 3.2, "Ag": 17.7, "N": 5.4, "O": 13.4}}, "ground_state": {"method": "r²SCAN", "program": "our DFT code", "energy_above_hull_meV_per_atom": 10, "magnetic_order": "none"}, "run_times": {"this_property": ["Our DFT code, r²SCAN single point with Bader charges (20 atoms, 176 k-points): 24 s on 4 vCPUs (Intel Xeon)."]}}